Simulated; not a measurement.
{"formula": "Pd3InAl", "space_group": "P2_1/m", "property": "optical response and colour of a metal", "method": {"name": "r²SCAN", "program": "dft", "known_error": "In our tests on 21 metals, its reflectance near 633 nm missed the measured one by 4 percentage points in the median, but by 19 to 28 in copper, TiN and AuAl₂, and in an earlier test by 38 in VN."}, "notes": ["The spectrum is that of independent particles, without local fields or spin–orbit coupling. The free electrons' damping isn't calculated, but taken as 0.1 eV. The transitions between bands are smeared by 0.1 eV, and their lifetimes, which would smooth peaks and dips, are left out.", "A reflectance is a flat surface's at normal incidence, and the colour is that of its mirror reflection in daylight. They and ε are means over polarisations. The film is free-standing and has that mean ε, and the sunlight is AM1.5G. The sphere is far smaller than the wavelength, and a value for a range is a mean over photon energy.", "The lowest plasmon is taken as the first energy at which ε₁ rises through zero with an ε₂ under 2, or under 5 if that zero is sharp."], "values": {"unscreened_plasma_energy_of_free_electrons_eV": 5.37, "least_unscreened_plasma_energy_over_polarisations_eV": 4.64, "polarisation_of_plasmon_and_onset": "in the direction in which the crystal conducts best", "lowest_plasmon_eV": null, "interband_onset_eV": null, "reflectance_percent": {"450 nm": 51, "550 nm": 56, "633 nm": 59, "650 nm": 61}, "permittivity_at_633_nm": {"ε1": -7.0, "ε2": 12}, "interband_ε2": {"0.5 eV": 96, "0.75 eV": 51, "1 eV": 32, "1.25 eV": 28, "1.5 eV": 16, "2 eV": 12, "3 eV": 8.6, "5 eV": 5.8}, "plasmonic_quality_−ε1/ε2_at_633_nm": 0.59, "colour_CIELAB": {"L*": 79, "a*": 1, "b*": 4, "C*": 5}, "sunlight_absorbed_by_an_opaque_piece_percent": 33, "daylight_through_a_10_nm_film_percent": 34, "width_of_hyperbolic_range_eV": 0.0, "absorption_of_a_small_sphere_in_water_um2_per_um3": {"400 to 700 nm": 24, "700 to 1350 nm": 4.6}, "mean_interband_ε2_from_800_to_2500_nm": 40}, "structure": {"cell": {"a": 4.257, "b": 5.542, "c": 7.013, "beta": 97.28}, "sites": [["Pd", "2e", 0.2323, 0.25, 0.4224], ["Pd", "4f", 0.3072, 0.5081, 0.8052], ["In", "2e", 0.7757, 0.25, 0.6507], ["Al", "2e", 0.1633, 0.25, 0.0699]], "relaxed_in": "r²SCAN", "starting_structure": "a calculated one from the Alexandria database"}, "ground_state": {"method": "r²SCAN", "program": "dft", "energy_above_hull_meV_per_atom": 102, "magnetic_order": "none"}, "notes_on_the_results": {"notes": ["The free electrons' plasma energy is 5.37 eV (6.3 at 33° from a, 5.0 at 25° from c and 4.6 along b). The plasmon is given for light polarised in the direction in which the crystal conducts best. That polarisation's ε₁ first rises through zero at 7.76 eV, but with an ε₂ of 3.4 that is too damped to count as a plasmon. With such a loss a zero counts only if its width is under a fifth of its energy, and this one's width is more than that energy. That polarisation has no plasmon up to 24 eV.", "For light polarised in the direction in which the crystal conducts best, the ε₂ of the transitions between bands is already over 1 at 0.3 eV, the lowest energy that is looked at, so no onset is given.", "At 633 nm, by axis, ε is −11 + 13i at 31° from a, −5.2 + 13i at 39° from c and −4.5 + 9.8i along b. Depending on the polarisation, the reflectance runs from 54 to 68%, a contrast of 14 points.", "The absorption of a small sphere of it in water has no strong, clear peak between 0.5 and 5 eV, but rises to 72 μm² per μm³ by 5 eV. The sphere's plasmon needs ε₁ near −3.5 and a small ε₂.", "From 7.03 eV to 8 eV, the highest that is looked at, ε₁ is negative for one polarisation and positive for another, and that is the widest of several such stretches. But to count as hyperbolic it has to be larger in size than ε₂ in both, and no such range is 0.05 eV wide. Within that stretch it comes nearest at 7.99 eV, where ε is −0.53 + 3.7i along b and 0.26 + 3.4i at 28° from c."]}, "run_times": {"this_property": ["r²SCAN single point with independent-particle optics (10 atoms, 360 k-points, 90-point k-mesh for the optics, 152 bands, k·p interpolation between the k-points): 69 s on 4 vCPUs (AMD EPYC)."]}}